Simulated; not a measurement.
{"formula": "LiMnBr4", "space_group": "P-1", "property": "effective masses", "method": {"name": "r²SCAN+U+rVV10 without spin–orbit coupling or phonons, as the bare bands' conductivity masses, averaged over each edge's carriers at 300 K", "program": "The DFT code and BoltzTraP2 26.3.1", "known_error": "We have no test on magnets, whose masses depend strongly on the functional and the U."}, "notes": ["A carrier's mass is the harmonic mean over directions.", "The distance to the next band is the least at one k-point, among the states within 0.1 eV of the edge.", "The moments are held in their order, which a real crystal may have lost at 300 K. Another order, even of nearly the same energy, can halve or double a heavy mass.", "These masses can depend strongly on the U, and with the same U two codes differed by a quarter in one of our tests. Real carriers in such a crystal may hop as small polarons, which are left out.", "The remaining notes are on the crystal's structure and ground state.", "In our tests on five chlorides and bromides, the gap in r²SCAN with a U was up to 1.5 eV too narrow.", "r²SCAN+U+rVV10 can choose the wrong magnetic order, or give one to a crystal that really has none."], "caution": "Some of these results are doubtful; see the notes after them.", "structure": {"cell": {"a": 3.835, "b": 6.486, "c": 6.409, "alpha": 101.43, "beta": 101.85, "gamma": 92.01}, "sites": [["Li", "1a", 0, 0, 0], ["Mn", "1e", 0.5, 0.5, 0], ["Br", "2i", 0.1416, 0.383, 0.2438], ["Br", "2i", 0.4052, 0.1441, 0.7637]], "relaxed_in": "r²SCAN+U+rVV10 (U = 1.7 eV on Mn)", "starting_structure": "a guess, made by putting other elements into another crystal's structure, and relaxing or resizing it with learned potentials"}, "values": {"electron_mass_mₑ": 2.3, "electron_masses_by_direction_mₑ": {"at 9° from [110]": 1.1, "at 19° from [10−1]": 2.6, "at 27° from [101]": 15}, "electron_mass_within_layers_mₑ": 1.9, "electron_density_of_states_mass_mₑ": 6.7, "effective_density_of_conduction_states_at_300_K_per_cm3": 4.4e+20, "distance_to_the_next_conduction_band_of_its_spin_eV": 2.7, "hole_mass_mₑ": 1.8, "hole_masses_by_direction_mₑ": {"at 15° from [11−1]": 1.3, "at 12° from [011]": 1.5, "at 31° from [1−10]": 4.2}, "hole_mass_within_layers_mₑ": 1.9, "hole_density_of_states_mass_mₑ": 3.5, "effective_density_of_valence_states_at_300_K_per_cm3": 1.6e+20, "distance_to_the_next_valence_band_of_its_spin_eV": 0.0}, "ground_state": {"method": "r²SCAN+U+rVV10", "program": "dft", "energy_above_hull_meV_per_atom": 38, "magnetic_order": "antiferromagnetic"}, "notes_on_the_results": {"notes": ["The gap of these bands, 0.73 eV, is well under HSE06's, 1.50, so their edges may be other states than the real ones, or have other shapes.", "The magnetic cell is twice as large as the crystal's primitive cell. That folds the bands, so the next band can be the same one, brought from another wavevector.", "A check of the slopes at some points suggests that the interpolation makes the holes about 9% too heavy."]}, "run_times": {"this_property": ["r²SCAN+U+rVV10 single point with band energies, 6 runs (12 atoms, 160 k-points, spin-polarised): from 10 s (bands at 92 k-points) to 82 s (bands at 320 k-points) on 16 vCPUs, summing to 3.8 min.", "BoltzTraP2, band interpolation and Boltzmann transport (12 atoms, 14 bands, 604 irreducible k-points): 10 s on 4 vCPUs (AMD EPYC).", "Together these used 61 vCPU-minutes."]}}